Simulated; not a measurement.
{"formula": "ScOI", "space_group": "C2/m", "property": "relaxed structure and formation energy", "method": {"name": "r²SCAN+rVV10", "program": "dft", "known_error": "On layered crystals in our tests, it missed measured formation enthalpies by 0.08 eV per atom and volumes by 1.9% on average. Its competing phases and elements may have used any of our builds. Put on one zero, their energies agreed within 0.13 meV per atom in nine of ten, but about one magnetic run in fifty ended in another state."}, "notes": ["A learned potential took the relaxation's first steps, and DFT finished it. No distortion of lower symmetry was looked for, except any that an order of spins or orbitals brings, so the crystal may be unstable against one.", "The values with spin–orbit coupling rest on a further run, with no atom moved. All the others leave it out.", "The hull is built from a list of measured and predicted phases of these elements, in the same method. Most of those were relaxed by a learned potential and then loosely by DFT, which in a few left the potential's cell as it was.", "In our tests the cohesive energies of 22 transition metals missed by 0.4 eV per atom on average, and a compound carries its elements' errors in proportion.", "A label such as Sc1 counts that element's sites, in the structure's order.", "The formation energy is relative to hcp Sc (ferromagnetic in r²SCAN+rVV10, unlike the real metal; the moments lower that metal by about 40 meV per Sc atom), O₂ molecules and solid I₂.", "The gap in r²SCAN+rVV10 is typically 20 to 30% too narrow, by our tests.", "With spin–orbit coupling a gap in r²SCAN+rVV10 is usually too narrow, so it needn't be nearer the real one than the gap without."], "caution": "Some of these results are doubtful; see the notes after them.", "values": {"formation_energy_eV_per_atom": -2.838, "energy_above_hull_meV_per_atom": 0, "cohesive_energy_eV_per_atom": 5.68, "band_gap_eV": 2.31, "gap_is_direct": false, "least_direct_gap_eV": 2.42, "density_g_per_cm3": 4.67, "volume_Å3_per_atom": 22.28, "magnetic_order": "none", "formation_energy_with_spin_orbit_eV_per_atom": -2.829, "band_gap_with_spin_orbit_eV": 2.17, "least_direct_gap_with_spin_orbit_eV": 2.28, "dimensions_of_bonding": 2, "is_polar": false, "nearest_neighbours_Å": {"Sc–O": 2.07, "Sc–I": 2.89}, "neighbours": {"Sc1": "4 O (1 at 2.07, 1 at 2.08 and 2 at 2.11 Å) and 3 I (1 at 2.90 and 2 at 3.24 Å)", "Sc2": "4 O (3 at 2.10 and 1 at 2.11 Å), 3 I (1 at 2.89 and 2 at 3.25 Å) and 4 Sc (2 at 3.23 and 2 at 3.26 Å) [1 more I at 3.79 Å]", "O1": "4 Sc (1 at 2.07 and 3 at 2.10 Å)", "O2": "4 Sc (1 at 2.08 and 3 at 2.11 Å)", "I1": "2 Sc at 2.89 and 2.90 Å (77° apart)", "I2": "4 Sc (2 at 3.24 and 2 at 3.25 Å)"}, "lowest_mixture_of_other_formulas": [{"formula": "Sc2O3", "space_group": "Ia-3", "share_of_atoms": 0.556, "formation_energy_eV_per_atom": -3.914, "structure_is_from": "the Materials Project"}, {"formula": "ScI3", "space_group": "R-3", "share_of_atoms": 0.444, "formation_energy_eV_per_atom": -1.437, "structure_is_by_analogy": true}], "energy_above_that_mixture_meV_per_atom": -25}, "structure": {"cell": {"a": 19.325, "b": 3.853, "c": 7.195, "beta": 93.51}, "sites": [["Sc", "4i", 0.1998, 0, 0.1174], ["Sc", "4i", 0.2012, 0, 0.616], ["O", "4i", 0.2553, 0, 0.372], ["O", "4i", 0.2555, 0, 0.8799], ["I", "4i", 0.0834, 0, 0.8436], ["I", "4i", 0.3978, 0, 0.6489]], "relaxed_in": "r²SCAN+rVV10", "before_relaxation": {"source": "a calculated one from the Materials Project", "space_group": "C2/m", "cell": {"a": 19.929, "b": 3.878, "c": 7.24, "beta": 93.43}, "sites": [["Sc", "4i", 0.201, 0, 0.1175], ["Sc", "4i", 0.2026, 0, 0.6164], ["O", "4i", 0.2551, 0, 0.3718], ["O", "4i", 0.2553, 0, 0.88], ["I", "4i", 0.0879, 0, 0.8443], ["I", "4i", 0.3937, 0, 0.6483]]}}, "notes_on_the_results": {"notes": ["Through its 4 O and 3 I, each Sc shares a face with 1 Sc, edges with 7 Sc, and corners with 2 Sc.", "The strongest bonds, judged by their lengths, form layers, and the shortest contact between those is I–I at 4.04 Å.", "Learned potentials relaxed some other structures of this formula and put them higher, and DFT didn't calculate them, so one may still be lower.", "No moments survive from a start with parallel spins.", "The band gap is indirect, from a point near k = (0.89, 0, −0.09) to a point near k = (0.04, 0.5, 0.48). The least direct gap lies at Γ. Here k is in the reciprocal axes of the conventional cell."]}, "run_times": {"relaxation_and_ground_state": ["r²SCAN+rVV10 single point, 2 runs (12 atoms): 11 s (25 k-points) and 15 s (36 k-points, spin-polarised) on 4 vCPUs.", "r²SCAN+rVV10 relaxation, 2 runs (12 atoms): 9 s (36 k-points, 6 steps) and 10 s (144 k-points, 2 steps) on 16 vCPUs (Intel Xeon).", "r²SCAN+rVV10 single point with band energies, 2 runs (12 atoms, 36 k-points): 8 s (bands at 44 k-points) and 9 s (bands at 98 k-points) on 16 vCPUs (AMD EPYC).", "r²SCAN+rVV10 single point with band energies (12 atoms, 36 k-points, bands at 25 k-points): 15 s on 4 vCPUs (AMD EPYC).", "r²SCAN+rVV10+SOC single point with band energies, 2 runs (12 atoms, 25 k-points): 11 s (bands at 13 k-points) and 15 s (with a search for the band edges over many further k-points) on 16 vCPUs (AMD EPYC).", "Together these used 19 vCPU-minutes."]}}